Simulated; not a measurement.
{"formula": "BaTi4O9", "space_group": "Pmmn", "property": "point defect", "of": {"defect": "interstitial Ti"}, "method": {"name": "r²SCAN supercell at one k-point, searched from several starting structures in PBEsol, relaxed in VASP, given its energies by single points in our DFT code, corrected for its size, and set against HSE06's band edges, with VASP's changes of energy in a larger supercell of 224 atoms", "program": "VASP 6.6.1 for the supercells' structures, with our DFT code for their energies, our DFT code for the band edges and the permittivity, and pydefect 0.10.1 for the correction", "known_error": "This sort of defect wasn't checked systematically, but donors' levels deeper than 0.1 eV were 0.4 eV from measured ones on average, and anion vacancies' 0.6 eV; formation energies were 0.5 eV off for Schottky and Frenkel pairs, nearly all in halides, and a like calculation of neutral oxygen vacancies was 0.8 eV off; those tests had no larger supercell. All those tests but the oxygen vacancies' had VASP's energies for the supercells, and not our DFT code's. The cells weren't relaxed again in our DFT code, which would usually change the energies only slightly. A capture's relaxation and emission peak are more sensitive to that."}, "notes": ["Charges from +4 to 0 were calculated, in a supercell of 112 atoms whose images lie 9.9 Å apart. There, at one mean-value k-point, away from Γ, VASP relaxed 36 defect structures with PBEsol, and then, with r²SCAN, the best at each charge that the defect held. A relaxation stops, often at its first step in the second functional, once it is predicted to gain under 4 meV more in the first or 8 meV in the second, and that gain is counted. One that runs out of steps may have up to 50 meV left. The size correction (after Kumagai and Oba) uses a static permittivity of 37 to 57 by axis.", "The remaining notes are on the crystal's structure and ground state.", "In a wide-gap oxide of Ti, V, Nb, Ta, Mo or W, the gap in r²SCAN is typically 0 to 15% below the measured edge of absorption, by our tests."], "caution": "Some of these results are doubtful; see the notes after them.", "structure": {"origin_choice": 2, "cell": {"a": 3.786, "b": 14.571, "c": 6.323}, "sites": [["Ba", "2a", 0.25, 0.25, 0.2118], ["Ti", "4e", 0.25, 0.538, 0.695], ["Ti", "4e", 0.25, 0.6284, 0.248], ["O", "2b", 0.25, 0.75, 0.1604], ["O", "4e", 0.25, 0.0104, 0.3485], ["O", "4e", 0.25, 0.0994, 0.7593], ["O", "4e", 0.25, 0.5956, 0.938], ["O", "4e", 0.25, 0.6511, 0.5431]], "relaxed_in": "r²SCAN", "starting_structure": "a calculated one from the Materials Project"}, "values": {"host_band_gap_eV": 4.43, "stable_charges": [4, 3, 2, 1, 0], "further_charges_may_be_stable": true, "transition_levels": [{"charges": "+4/+3", "above_valence_band_eV": 3.32, "below_conduction_band_eV": 1.12}, {"charges": "+3/+2", "above_valence_band_eV": 3.56, "below_conduction_band_eV": 0.87}, {"charges": "+2/+1", "above_valence_band_eV": 3.82, "below_conduction_band_eV": 0.62}, {"charges": "+1/0", "above_valence_band_eV": 3.86, "below_conduction_band_eV": 0.57}], "formation_energy_with_fermi_level_at_valence_band_top_eV": {"+4": -12.57, "+3": -9.26, "+2": -5.7, "+1": -1.88, "0": 1.99}, "formation_energy_with_fermi_level_in_mid_gap_eV": -3.71, "growth_for_these_energies": {"favours_the_defect": "most", "chemical_potentials_from_elements_at_0_K_eV": {"Ti": -2.41}, "in_equilibrium_with": ["the phases into which the crystal would decompose, in its place", "solid Ba₂Ti₉O₂₀ from the Materials Project", "solid Ba₄Ti₁₃O₃₀ from the Materials Project", "solid Ba₃Ti₂₀O₄₀ from the Materials Project"]}, "opposite_growth": {"chemical_potentials_from_elements_at_0_K_eV": {"Ti": -7.79}, "in_equilibrium_with": ["the phases into which the crystal would decompose, in its place", "O₂ gas at 1000 K and 1 bar", "solid Ba₂Ti₉O₂₀ from the Materials Project", "solid Ba₄Ti₁₃O₃₀ from the Materials Project"], "adds_to_formation_energy_eV": 5.39}, "unpaired_electrons": {"+4": 0, "+3": 1, "+2": 2, "+1": 1, "0": 0}, "capture_of_a_carrier": {"charge_before": 3, "captures": "hole", "zero_phonon_line_eV": 3.32, "relaxation_energy_eV": 0.84, "mean_phonon_energy_meV": 77, "huang_rhys_factor": null, "classical_barrier_to_nonradiative_capture_eV": null, "emission_peak_if_radiative_eV": 2.47, "emission_width_at_300_K_eV": 0.63}}, "ground_state": {"method": "r²SCAN", "program": "our DFT code", "energy_above_hull_meV_per_atom": 9, "magnetic_order": "none"}, "notes_on_the_results": {"notes": ["Aligned by the mean electrostatic potential, HSE06's valence-band top lies 0.67 eV below r²SCAN's, and its conduction-band bottom 0.55 eV above r²SCAN's, whose gap is 3.21 eV with the supercell's settings. Unless it is said below, a deep level stays put while those edges move, so its depth changes by that edge's shift.", "The formation energies and levels are from single points in our DFT code with r²SCAN, at the same k-point, on the structures that VASP relaxed: the perfect cell's and the defect's at charges of +4, +3, +2, +1 and 0. The elements' energies are our DFT code's too, as the chemical potentials are. The structures, the spins, the orbitals that decide which states count, the changes in the larger supercell and the relaxation that follows a capture are VASP's. So are r²SCAN's own gap and band edges above, and the energy by which the perfect crystal traps a carrier, which therefore compares only roughly with the energies here.", "With r²SCAN, VASP also relaxed the states that are stable or nearly so in a larger supercell, of 224 atoms whose images lie 14.7 Å apart, and corrected them likewise. That changed their energies by −0.12 eV at +4, −0.06 eV at +3, +0.01 eV at +2, −0.01 eV at +1 and −0.02 eV at 0. The results include those changes, while the structures, the relaxation that follows a capture and any other state's energy are the first cell's. Counting from the valence-band top, the first cell alone gave (+4/+3) at 3.26 eV; (+3/+2) at 3.49 eV; (+2/+1) at 3.84 eV; (+1/0) at 3.87 eV. A still larger cell might move the formation energy by up to as much again, either way.", "At a charge of +4, it has 5 O at 1.83 to 1.97 Å. At a charge of +3, with one unpaired electron and 86% of the atoms' spin on three Ti, it has 5 O at 1.84 to 1.99 Å. At a charge of +2, with two unpaired electrons and 61% of the atoms' spin on two Ti, it has 5 O at 1.92 to 2.04 Å. At a charge of +1, with one unpaired electron and 78% of the atoms' spin on two Ti, it has 5 O at 1.92 to 2.05 Å. At a charge of 0, it has 5 O at 1.98 to 2.09 Å.", "These energies put the crystal 9 meV per atom above its competing phases of other formulas, which is within the functional's error, so it is taken as level with them, which narrows the chemical potentials' range or fixes them. From its element at 0 K, whatever else that would form, it costs 2.41 eV less.", "At a charge of +3 the defect can capture a hole from the valence-band top, which frees 3.32 eV. The atoms then move, by 1.8 amu^½ Å in mass-weighted distance, and give 0.84 eV to phonons, so the emission peaks at 2.47 eV. Of that relaxation, 0.29 eV is the correction for the cell's size, mostly for the ions' polarisation beyond it. The motion and its forces are only those within the cell. By the forces that set off that motion, the phonons' mean energy is 77 meV. That makes the band 0.60 eV wide at half its height in the cold, and 0.63 eV at 300 K. The classical barrier to capture and the Huang–Rhys factor are too sensitive to the small forces that were left on the initial structure to be given. Any error in HSE06's gap passes into these energies. Stiff modes rule the phonons' mean energy, so a Huang–Rhys factor made from it would be a lower bound. This isn't the light of a transition within Ti's own d or f shells, which wasn't calculated. The hole is taken from its band's edge, though by this method it first traps itself in this crystal, by 0.71 eV, which would lower the zero-phonon line by as much. In our tests in GaN, this method's emission peaks were 0.15 to 0.9 eV too low.", "Where Ti has a partly filled d or f shell, its levels are less sure, since r²SCAN misplaces such a shell. No run was made at a negative charge, since the search stops where PBEsol shows no level of the defect's own for more electrons, so such a state isn't ruled out.", "O₂ is taken as no richer than at 1000 K and 1 bar, and all else is at 0 K. With the Fermi level less than 3.14 eV above the valence-band top its energy is below zero, so it would form until it had pushed the Fermi level back.", "The charge +1 is stable by only 0.02 eV, which is within this method's error, so it may not be stable at all. Each charge's spin was chosen at a k-point that splits degenerate levels, and in PBEsol unless another came close there, so a higher one may be the true one. Only its likeliest places were calculated, so a lower one may have been missed. Only the nearest neighbours are listed, so longer bonds may be left out. In such a compound of Ti, HSE06's gap may be too wide as well as too narrow, and the levels' depths err with it. The edges' error also passes into the formation energies of charged states, and of those with a shallow or localised carrier."]}, "run_times": {"this_property": ["Our DFT code, r²SCAN single point, 7 runs: from 21 s (28 atoms, 24 k-points) to 5.8 min (113 atoms, 1 k-point, spin-polarised, charged cell) on 4 vCPUs, summing to 20 min.", "Our DFT code, HSE06 single point with band energies (28 atoms, 18 k-points, bands at 8 k-points): 3.5 min on 16 vCPUs (AMD EPYC).", "Our DFT code, r²SCAN single point with band energies (28 atoms, 64 k-points, bands at 4 k-points): 36 s on 4 vCPUs (AMD EPYC).", "Our DFT code, r²SCAN DFPT Γ-point phonons, permittivity and Born charges with their ground state (28 atoms, 24 k-points, further k-points of its own for the field's response): 1.8 min on 16 vCPUs (Intel Xeon).", "pydefect, finite-size charge corrections, 37 runs: 2 to 5 s each on 4 vCPUs, summing to 1.7 min.", "Its runs, timed or not, include those on the perfect crystal, and any on an element, but not those behind its hull of competing phases."]}}